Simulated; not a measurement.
{"material": "amorphous Ta₈₆Ti₈Ga₆ oxide", "family": "optical oxide films and glasses", "design": {"base": "Ta", "second": "Ti", "second_percent": 8, "third": "Ga", "third_percent": 6, "fourth": null, "fourth_percent": 0}, "nominal_atomic_percent": {"Ga": 1.76, "O": 70.59, "Ta": 25.29, "Ti": 2.35}, "method": "One cell of this glass, which learned potentials quenched from the melt and DFT then relaxed. One cell's values scatter about the glass's. Springs kept the hot anions from pairing. So fast a quench leaves more disorder than a real glass has, and the composition may really crystallise or unmix. VASP then calculated the cells in r²SCAN+rVV10 at one k-point, without spin. A cell counts as relaxed if no force is over 0.15 eV/Å. A learned potential proposes how the ions follow a strain or a field, and directions in which it slides are pinned. That can leave one cell's modulus a fifth too high. The moduli are Voigt's averages, an upper bound. Neighbours are counted within 1.32 times the cation's usual distance to its three nearest anions, and their means are over the cations. The mean bond length averages each kind of bond's median. The formation energy is from the elements' crystals and molecules, whose runs had their own cutoff and k-meshes, with no correction. The electrons' responses are plain r²SCAN's. The spectrum is of independent electrons on a finer mesh, with the empty bands raised by HSE06's shift. Tauc's line is fitted where α is 30,000 to 200,000 per cm, and no gap is given where it ends well below the cells' lowest transitions. The index is at 633 nm, from ε∞ in a finite field, with that spectrum's dispersion.", "check_against_measurements": {"summary": "Against measurements on dense films and bulk glasses of oxides and oxynitrides, this method's mean error, and its root-mean-square error in a change, were: density 1% low and 5% (45 cases); Young's modulus 18% low and 21% (29 cases); index 1% high and 3% (34 cases); dielectric constant κ 3% low and 37% (76 cases); Tauc gap 13% low and 23% (31 cases, and 1 with no value). Over amorphous materials of all sorts, they were 1% high and 2% for 50 bond lengths, and 1% high and 13% for 53 coordination numbers. No formation energy or thermal conductivity was compared.", "properties": {"density": {"bar": "met", "least_change_taken_as_resolved": "12%"}, "Young's modulus": {"bar": "missed, with an error in a change of 21% (23% among films), against a bar of 11% and 64% for predicting no change", "least_change_taken_as_resolved": "26%"}, "refractive index": {"bar": "missed, with an error in a change of 4.1% among films, against a bar of 3.5% and 19% for predicting no change", "least_change_taken_as_resolved": "7%"}, "dielectric constant κ": {"bar": "missed, with an error in a change of 37% (45% among films), against a bar of 15% and 90% for predicting no change", "least_change_taken_as_resolved": "57%"}, "Tauc gap": {"bar": "missed, with an error in a change of 23%, against a bar of 9% and 39% for predicting no change", "least_change_taken_as_resolved": "26%"}, "mean bond length": {"bar": "missed, with an error in a change of 2.7% among films, against a bar of 2% and 22% for predicting no change", "least_change_taken_as_resolved": "4%"}, "mean coordination number": {"bar": "missed, with an error in a change of 13% (15% among films), against a bar of 10% and 69% for predicting no change", "least_change_taken_as_resolved": "17%"}}}, "atoms_in_the_cell": {"Ga": 2, "O": 69, "Ta": 24, "Ti": 3}, "density_g_per_cm3": 6.384, "youngs_modulus_gpa": 77.504, "mean_coordination": 5.31, "mean_bond_length_angstrom": 1.938, "formation_energy_ev_per_atom": -2.972, "bulk_modulus_gpa": 51.21, "shear_modulus_gpa": 31.057, "failures": [], "structure_from_the_learned_potential": {"cubic_cell_side_angstrom": 11.473, "positions_angstrom": {"Ga": [[1.554, 11.048, 8.758], [3.924, 3.055, 11.359]], "O": [[6.197, 9.189, 0.533], [7.379, 1.244, 11.403], [1.754, 5.539, 8.193], [1.149, 5.438, 3.007], [8.065, 2.513, 2.29], [0.426, 0.893, 1.955], [8.549, 7.72, 8.034], [0.966, 7.459, 4.966], [1.431, 5.207, 0.311], [9.835, 5.144, 8.377], [7.65, 11.182, 4.929], [11.238, 9.806, 2.027], [0.53, 2.134, 4.923], [9.922, 6.862, 5.32], [5.778, 3.491, 0.273], [8.728, 3.556, 10.655], [6.167, 8.39, 9.48], [0.276, 6.555, 10.063], [11.355, 3.584, 9.781], [11.271, 11.38, 8.357], [1.98, 2.944, 7.366], [0.697, 9.155, 11.146], [3.118, 7.785, 6.906], [9.794, 4.521, 3.547], [10.662, 7.363, 2.993], [3.397, 1.862, 1.257], [5.557, 4.129, 5.787], [5.922, 4.315, 3.216], [1.727, 0.16, 10.542], [6.533, 0.861, 6.859], [1.884, 7.911, 2.452], [8.024, 5.678, 6.451], [10.572, 2.767, 7.328], [5.401, 9.769, 7.251], [0.238, 5.028, 5.835], [8.349, 10.457, 7.92], [8.137, 10.319, 10.568], [2.447, 0.643, 3.846], [5.229, 0.08, 0.897], [7.577, 4.822, 1.425], [7.676, 6.13, 3.827], [4.026, 5.885, 2.755], [2.904, 0.476, 7.971], [2.413, 10.731, 1.32], [5.833, 6.868, 7.181], [9.065, 1.441, 9.079], [7.84, 11.184, 2.231], [3.981, 7.34, 9.494], [0.499, 10.316, 4.462], [2.874, 5.417, 5.615], [7.814, 3.365, 7.843], [11.455, 7.37, 7.542], [4.062, 1.504, 10.232], [3.296, 7.442, 0.537], [4.928, 2.677, 7.723], [5.535, 1.184, 3.544], [8.469, 7.271, 10.929], [3.746, 4.666, 0.802], [5.781, 6.637, 0.483], [5.253, 6.657, 4.769], [4.021, 9.88, 10.624], [10.084, 9.137, 9.432], [2.812, 3.627, 9.885], [7.346, 8.713, 5.675], [9.899, 0.866, 3.855], [10.527, 11.449, 11.045], [1.673, 9.239, 8.628], [7.654, 2.558, 4.934], [3.516, 3.317, 3.881]], "Ta": [[0.529, 10.851, 0.633], [1.692, 6.62, 6.58], [2.412, 6.122, 1.676], [3.532, 11.449, 0.01], [6.987, 10.923, 0.619], [7.064, 10.477, 6.596], [3.833, 1.659, 3.127], [9.507, 3.341, 8.929], [1.197, 4.853, 9.921], [4.797, 8.102, 11.091], [6.997, 6.889, 5.443], [4.75, 8.077, 7.918], [0.421, 0.616, 3.796], [8.069, 1.042, 3.671], [0.307, 8.323, 9.515], [5.537, 5.095, 1.46], [9.702, 11.226, 9.327], [0.494, 8.642, 3.379], [6.636, 2.731, 6.6], [3.347, 2.21, 8.462], [11.023, 5.798, 4.078], [8.088, 8.475, 9.761], [9.654, 6.536, 7.16], [4.379, 4.967, 4.587]], "Ti": [[0.485, 3.211, 6.366], [7.616, 2.924, 0.465], [7.912, 4.43, 3.169]]}}, "structure_relaxed_by_dft": {"cubic_cell_side_angstrom": 11.422, "positions_angstrom": {"Ga": [[1.539, 10.981, 8.694], [3.9, 3.064, 11.272]], "O": [[6.159, 9.151, 0.499], [7.3, 1.238, 11.319], [1.726, 5.494, 8.197], [1.136, 5.46, 2.994], [8.025, 2.497, 2.261], [0.488, 1.067, 1.848], [8.493, 7.626, 8.046], [0.949, 7.411, 4.97], [1.417, 5.128, 0.323], [9.878, 5.091, 8.324], [7.634, 11.116, 4.927], [11.344, 10.108, 2.28], [0.515, 2.009, 4.845], [9.835, 6.907, 5.283], [5.752, 3.501, 0.229], [8.7, 3.557, 10.607], [6.13, 8.303, 9.439], [0.232, 6.492, 10.072], [11.292, 3.445, 9.763], [11.206, 11.291, 8.293], [1.892, 2.921, 7.301], [0.545, 9.137, 11.253], [3.071, 7.746, 6.89], [9.765, 4.524, 3.522], [10.66, 7.444, 2.961], [3.404, 1.874, 1.22], [5.577, 4.177, 5.754], [5.899, 4.287, 3.199], [1.698, 0.214, 10.473], [6.524, 0.878, 6.844], [1.946, 7.92, 2.511], [8.02, 5.604, 6.42], [10.473, 2.723, 7.223], [5.335, 9.728, 7.231], [0.185, 5.016, 5.798], [8.289, 10.37, 7.902], [8.109, 10.258, 10.53], [2.47, 0.579, 3.72], [5.186, 0.059, 0.958], [7.552, 4.786, 1.408], [7.638, 6.09, 3.793], [4.015, 5.868, 2.74], [2.886, 0.455, 7.888], [2.438, 10.689, 1.254], [5.802, 6.786, 7.155], [8.987, 1.422, 9.011], [7.811, 11.097, 2.224], [3.951, 7.244, 9.448], [0.605, 10.264, 4.646], [2.848, 5.365, 5.6], [7.748, 3.395, 7.859], [11.414, 7.358, 7.543], [4.071, 1.508, 10.128], [3.218, 7.438, 0.503], [4.863, 2.687, 7.602], [5.614, 1.188, 3.523], [8.467, 7.212, 10.954], [3.723, 4.661, 0.801], [5.739, 6.631, 0.478], [5.226, 6.652, 4.729], [4.031, 9.856, 10.486], [10.023, 9.078, 9.404], [2.769, 3.592, 9.814], [7.308, 8.658, 5.664], [9.847, 0.811, 3.767], [10.442, 0.006, 10.99], [1.702, 9.164, 8.751], [7.663, 2.58, 4.919], [3.533, 3.257, 3.858]], "Ta": [[0.545, 10.961, 0.624], [1.66, 6.555, 6.595], [2.402, 6.107, 1.661], [3.557, 11.416, 11.383], [6.962, 10.884, 0.613], [7.003, 10.427, 6.578], [3.874, 1.609, 3.075], [9.474, 3.298, 8.87], [1.135, 4.777, 9.9], [4.759, 8.071, 11.019], [6.975, 6.834, 5.428], [4.721, 8.012, 7.879], [0.412, 0.496, 3.683], [8.002, 1.029, 3.652], [0.293, 8.278, 9.599], [5.531, 5.078, 1.45], [9.635, 11.152, 9.27], [0.574, 8.667, 3.458], [6.618, 2.753, 6.572], [3.299, 2.202, 8.372], [10.96, 5.853, 4.048], [8.055, 8.396, 9.769], [9.633, 6.505, 7.131], [4.353, 4.946, 4.55]], "Ti": [[0.434, 3.147, 6.241], [7.583, 2.923, 0.442], [7.902, 4.385, 3.164]]}}, "run_times": ["melt and quench on the learned potential PET-MAD-S 1.6 (with VASP's single points, to correct its pressure), 6 runs (98 to 102 atoms): 7,706 to 10,685 s each on 4 vCPUs (AMD EPYC).", "r²SCAN+rVV10 relaxation in VASP, 6 runs (98 to 102 atoms): 928 to 5,994 s each on 16 vCPUs (AMD EPYC).", "r²SCAN response to a field in VASP, 4 runs (99 to 102 atoms): 2,406 to 5,158 s each on 16 vCPUs (AMD EPYC).", "r²SCAN+rVV10 force constants in VASP, 4 runs (99 to 102 atoms): 1,341 to 2,041 s each on 16 vCPUs (AMD EPYC, Intel Xeon).", "r²SCAN+rVV10 elastic constants in VASP, 6 runs (98 to 102 atoms): 2,393 to 3,470 s each on 16 vCPUs (AMD EPYC).", "HSE06 levels in VASP, 4 runs (99 to 102 atoms): 225 to 790 s each on 16 vCPUs (AMD EPYC, Intel Xeon).", "r²SCAN optical spectrum in VASP, 4 runs (99 to 102 atoms): 744 to 1,848 s each on 16 vCPUs (AMD EPYC, Intel Xeon).", "r²SCAN response to a field in VASP (again, by damped steps, as the Born charges had missed their sum rule) (102 atoms): 4,313 s on 16 vCPUs (AMD EPYC)."]}